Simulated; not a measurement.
{"title": "Electromigration barriers: the Al vacancy on CuAl2(001)", "crystal": {"formula": "CuAl2", "structure": "θ phase", "space group": "I4/mcm (140)", "r²SCAN conventional cell's edges in Å, and its angles": [6.002, 6.002, 4.799, 90.0, 90.0, 90.0]}, "face": "An ideal cut, bare and relaxed, with no search for a reconstruction or segregation. It has Al outermost. Of this plane's 2 ideal cuts it's the lowest in r²SCAN, at the exact composition. Those cuts are all between whole layers. A face with only part of its top layer wasn't among them, and can be lower.", "method": "Plane-wave PAW DFT, in a periodic slab of 96 atoms, 8.2 Å thick, with its lowest layers held, about 15 Å of vacuum and a dipole correction, at the perfect crystal's lattice at 0 K, with no spin–orbit coupling or zero-point energy. The learned potential PET-MAD proposed the starting structures, and gives none of the values. Structures and vibrations are r²SCAN's, without spin, with 0.25 eV of Gaussian smearing and k-points about 0.26 Å⁻¹ apart. Energies are single points on an interpolated mesh that is twice as fine, extrapolated from 0.15 eV of smearing to none, each with a search for lower electronic and magnetic states at 0.26 Å⁻¹. PBEsol and RPBE take those structures, scaled to their own volumes of the crystal. The smooth cutoff's middle is 450 eV in r²SCAN and 360 eV in the others.", "lab_check": "This method missed its lab check. The main method differed from 11 measured barriers of a metal's own adatom, on faces of Al, Cu, Ir, Rh and W, by 22% on average (9 too high), and gave no value for 1 more. Our limit for passing is 20%. Vacancies, formation energies and compounds' faces are unchecked.", "our_tests": "In r²SCAN, on pure metals, larger slabs moved 47 defects' easiest barriers on average by 5% of their mean size (0.29 eV at most, and 8 by over 10%), their formation energies by 10% (0.22 eV, and 22), and 39 activation energies by 4% (0.28 eV, and 7). Denser k-points moved barriers and activation energies by under 1% on average, and δD's prefactor by up to twofold. Compounds' faces weren't tested so. A search can miss a lower form or route. ", "about": "As this defect travels it carries 1 Al atom the other way. A migration barrier is the highest saddle of the lowest route found on which the defect advances without end, over the lowest form that has the same atoms, which needn't lie on that route. How much it carries depends on its number too, so the activation energy adds its formation energy, with atoms taken from or given to the bulk. That is an effective energy at 300 °C, with the chemical potentials that the bulk's single defects set at the exact composition. δD is its number per area in equilibrium, with its vibrations' entropy, times its diffusion coefficient and an atom's volume, on a terrace with no steps or thermal expansion. Neither δD nor the activation energy is given where it forms for under 0.15 eV in this slab, since a face with so cheap a defect wouldn't stay as it was cut. Rates are from classical harmonic transition-state theory, with the forms in equilibrium with each other, and are poor for barriers under about 0.15 eV. All methods use r²SCAN's vibrations of all the free atoms, in which any mode under 0.7 THz counts as that, but for a saddle's unstable one. Diffusion is that of a walk on the listed hops. A hop with no prefactor of its own takes that of r²SCAN's limiting one, and a form with no vibrations of its own takes the entropy of r²SCAN's lowest. The walk's count of parallel paths can be threefold off. The temperatures stand for a working chip, an accelerated test and the hottest step in making its wiring, at zero pressure. The current's force isn't calculated here. Lengths are in Å, volumes in Å³, charges in e and moments in μB. Bader charges are rough, and are left out where the program found their basins unstable.", "search": {"about": "The potential tried hops of near atoms of either element into an empty site, and of two in a chain where one alone fell back. The defect had to stay within about 5 Å across, with at most three further misplaced atoms or empty sites, and no deeper than 1.6 Å. It sought no saddle over 7 eV. r²SCAN screened the likely hops by single points, and refined the lowest routes by climbing-image elastic bands.", "on the potential": {"forms": 10, "elastic bands": 24}, "in r²SCAN": {"single points": 19, "relaxations": 1, "elastic bands": 1}}, "supercell": [[12.0034, 0.0, 0.0], [0.0, 12.0034, 0.0], [0.0, 0.0, 23.0]], "top layers of the clean face, in r²SCAN": {"Al": {"mean Bader charge": 0.8}, "Cu": {"mean Bader charge": -2.55}}, "forms, with energies over each method's lowest": [{"form": 1, "energy, eV": {"r²SCAN": 0.0, "PBEsol": 0.0, "RPBE": 0.0}, "in r²SCAN": {"parts": [{"part": "Al vacancy", "site's depth under the top": 0.0, "neighbours": {"Al": "1 at 2.20, 1 at 2.58, 2 at 2.95", "Cu": "2 at 2.50"}, "neighbours in the perfect cell": {"Cu": "2 at 2.47", "Al": "1 at 2.60, 1 at 2.76, 2 at 2.93"}, "neighbours' mean Bader charges": {"Al": 0.92, "Cu": -2.14}}], "structure": {"elements, in order": "Al16Cu16Al47Cu16", "positions": [[5.046, 3.9565, 7.6998], [2.0452, 5.046, 7.6998], [0.9557, 2.0452, 7.6998], [3.9565, 0.9557, 7.6998], [5.046, 9.9582, 7.6998], [2.0452, 11.0477, 7.6998], [0.9557, 8.0469, 7.6998], [3.9565, 6.9574, 7.6998], [11.0477, 3.9565, 7.6998], [8.0469, 5.046, 7.6998], [6.9574, 2.0452, 7.6998], [9.9582, 0.9557, 7.6998], [11.0477, 9.9582, 7.6998], [8.0469, 11.0477, 7.6998], [6.9574, 8.0469, 7.6998], [9.9582, 6.9574, 7.6998], [3.0008, 3.0008, 6.5], [0.0, 0.0, 6.5], [0.0, 0.0, 8.8997], [3.0008, 3.0008, 8.8997], [3.0008, 9.0025, 6.5], [0.0, 6.0017, 6.5], [0.0, 6.0017, 8.8997], [3.0008, 9.0025, 8.8997], [9.0025, 3.0008, 6.5], [6.0017, 0.0, 6.5], [6.0017, 0.0, 8.8997], [9.0025, 3.0008, 8.8997], [9.0025, 9.0025, 6.5], [6.0017, 6.0017, 6.5], [6.0017, 6.0017, 8.8997], [9.0025, 9.0025, 8.8997], [2.0294, 0.9716, 10.0525], [5.0441, 2.0456, 10.037], [3.9565, 5.0458, 10.054], [0.962, 3.9536, 10.046], [5.06, 3.9538, 12.47], [2.069, 5.0731, 12.4507], [1.0382, 1.9631, 12.6015], [3.9221, 0.9775, 12.4097], [5.075, 2.0728, 14.715], [3.8956, 5.1023, 14.7087], [0.9324, 3.9106, 14.6855], [2.0519, 6.9601, 10.0538], [5.0421, 8.0478, 10.0442], [3.95, 11.0543, 10.0473], [0.9553, 9.9602, 10.0369], [5.0327, 9.9717, 12.5161], [2.024, 11.0828, 12.4094], [0.9646, 8.0532, 12.4618], [3.9636, 6.9711, 12.4642], [2.0719, 6.9744, 14.7355], [5.1011, 8.0656, 14.7148], [3.6317, 11.3728, 14.5586], [0.9284, 9.9298, 14.7152], [8.0443, 0.9486, 10.0537], [11.0507, 2.0388, 10.0459], [9.9604, 5.0437, 10.0477], [6.9602, 3.9553, 10.0442], [11.1003, 3.9037, 12.4283], [8.0618, 5.0333, 12.473], [6.9513, 2.0359, 12.4621], [9.9316, 0.9314, 12.4506], [8.0316, 0.9269, 14.735], [11.0938, 2.068, 14.6856], [9.9762, 5.0273, 14.7115], [6.9416, 3.8812, 14.7048], [8.0418, 6.9623, 10.0526], [11.0489, 8.0439, 10.0442], [9.9587, 11.0475, 10.054], [6.9563, 9.962, 10.0442], [11.0506, 9.9441, 12.4694], [8.0336, 11.0402, 12.4642], [6.9503, 8.0537, 12.4766], [9.9706, 6.942, 12.4732], [8.1289, 6.8748, 14.7001], [11.1233, 8.0631, 14.7049], [9.9039, 11.1067, 14.7093], [6.9392, 9.9029, 14.715], [2.9916, 3.0106, 11.3117], [-0.0095, 0.0094, 11.3116], [-0.0222, -0.0315, 13.7443], [3.0324, 3.0238, 13.7446], [3.0034, 9.0187, 11.3103], [0.0029, 5.9981, 11.2928], [0.0211, 5.9882, 13.7329], [3.0214, 9.0388, 13.7684], [9.0062, 2.9976, 11.2928], [5.9859, -0.0027, 11.3104], [5.9658, -0.0207, 13.7688], [9.016, 2.979, 13.7328], [9.0019, 8.9944, 11.3045], [6.0094, 6.0022, 11.3047], [6.016, 5.9824, 13.7645], [9.0218, 8.9875, 13.7644]]}}}], "hops, with energies likewise": [{"hop": 1, "from form": 1, "to form": 1, "moves": ["Al goes 3.19 Å, from Al's site to Al's site", "Al swings aside and back"], "saddle, eV": {"r²SCAN": 0.62, "PBEsol": 0.66, "RPBE": 0.58}, "r²SCAN Vineyard prefactor from form 1, THz": 9.8}], "directions": {"in any direction": {"the hops in one period of r²SCAN's route, each in some orientation and sense": [1, 1], "limiting hop": {"r²SCAN": 1, "PBEsol": 1, "RPBE": 1}, "migration barrier, eV": {"r²SCAN": 0.62, "PBEsol": 0.66, "RPBE": 0.58, "spread": "0.09 eV, or 14% of their mean size"}, "activation energy, with its formation, eV": {"r²SCAN": 1.34, "PBEsol": 1.39, "RPBE": 1.12, "spread": "0.27 eV, or 21% of their mean size"}, "rates": {"r²SCAN unstable mode, i THz": 2.6, "r²SCAN Vineyard prefactor from form 1, in the fixed cell, THz": 9.8, "log10 of the passages over one such saddle each way, per second, over the number of defects in the lowest form": {"100 °C": {"r²SCAN": 4.6, "PBEsol": 4.0, "RPBE": 5.2, "spread": 1.2}, "300 °C": {"r²SCAN": 7.6, "PBEsol": 7.2, "RPBE": 7.9, "spread": 0.7}, "400 °C": {"r²SCAN": 8.4, "PBEsol": 8.0, "RPBE": 8.7, "spread": 0.7}}}, "log10 of the defect's own diffusion coefficient at 300 °C, in cm²/s": {"r²SCAN": -7.5, "PBEsol": -7.9, "RPBE": -7.1}, "log10 of δD, in cm³/s": {"100 °C": {"r²SCAN": -27.5, "PBEsol": -28.3, "RPBE": -24.6, "spread": 3.7}, "300 °C": {"r²SCAN": -21.2, "PBEsol": -21.7, "RPBE": -19.3, "spread": 2.4}, "400 °C": {"r²SCAN": -19.5, "PBEsol": -19.9, "RPBE": -17.9, "spread": 2.0}}, "limiting saddle, in r²SCAN": {"moving atoms": [{"element": "Al", "off the straight line": 0.53, "neighbours": {"Cu": "1 at 2.38, 1 at 2.71", "Al": "1 at 2.55, 1 at 2.64"}}, {"element": "Al", "off the straight line": 0.25, "neighbours": {"Cu": "1 at 2.46, 1 at 2.56", "Al": "1 at 2.55, 1 at 2.70, 1 at 2.75, 1 at 2.78"}}], "structure": {"elements, in order": "Al16Cu16Al47Cu16", "positions": [[5.046, 3.9565, 7.6998], [2.0452, 5.046, 7.6998], [0.9557, 2.0452, 7.6998], [3.9565, 0.9557, 7.6998], [5.046, 9.9582, 7.6998], [2.0452, 11.0477, 7.6998], [0.9557, 8.0469, 7.6998], [3.9565, 6.9574, 7.6998], [11.0477, 3.9565, 7.6998], [8.0469, 5.046, 7.6998], [6.9574, 2.0452, 7.6998], [9.9582, 0.9557, 7.6998], [11.0477, 9.9582, 7.6998], [8.0469, 11.0477, 7.6998], [6.9574, 8.0469, 7.6998], [9.9582, 6.9574, 7.6998], [3.0008, 3.0008, 6.5], [0.0, 0.0, 6.5], [0.0, 0.0, 8.8997], [3.0008, 3.0008, 8.8997], [3.0008, 9.0025, 6.5], [0.0, 6.0017, 6.5], [0.0, 6.0017, 8.8997], [3.0008, 9.0025, 8.8997], [9.0025, 3.0008, 6.5], [6.0017, 0.0, 6.5], [6.0017, 0.0, 8.8997], [9.0025, 3.0008, 8.8997], [9.0025, 9.0025, 6.5], [6.0017, 6.0017, 6.5], [6.0017, 6.0017, 8.8997], [9.0025, 9.0025, 8.8997], [2.0289, 0.9841, 10.0775], [5.0178, 2.0246, 10.0775], [3.9666, 5.0302, 10.0588], [0.9818, 3.9568, 10.0671], [5.0792, 3.9916, 12.4853], [2.0727, 5.0781, 12.4655], [1.1094, 1.9181, 12.6641], [3.9234, 0.9303, 12.6022], [5.2382, 2.212, 14.6761], [3.8728, 5.1742, 14.6977], [0.9336, 3.9348, 14.7029], [2.0617, 6.9419, 10.0288], [5.0645, 8.0652, 10.0328], [3.9502, 11.0705, 10.0496], [0.9377, 9.9478, 10.0061], [5.0221, 10.0007, 12.4824], [2.025, 11.0434, 12.3248], [0.982, 8.0807, 12.363], [3.9519, 6.9953, 12.424], [2.0629, 7.0537, 14.7175], [4.9834, 8.0497, 14.7065], [4.4241, 10.7167, 15.096], [1.9537, 11.3179, 14.9488], [8.0409, 0.9495, 10.0404], [11.0711, 2.0486, 10.0358], [9.9673, 5.0546, 10.0411], [6.9493, 3.9485, 10.0421], [11.1509, 3.8825, 12.4003], [8.1021, 5.0687, 12.4215], [6.9821, 2.0757, 12.4431], [9.9655, 0.9467, 12.4485], [8.0781, 0.9996, 14.7259], [11.1066, 2.0594, 14.7025], [10.025, 4.9808, 14.7036], [7.0968, 4.0218, 14.7482], [8.0448, 6.9777, 10.0568], [11.0308, 8.0332, 10.0551], [9.955, 11.0461, 10.0421], [6.9659, 9.9686, 10.0659], [11.0651, 9.9692, 12.4003], [8.0539, 11.0657, 12.4687], [6.94, 8.0749, 12.4865], [10.0213, 6.9866, 12.5559], [8.164, 6.8157, 14.6781], [11.4788, 8.4199, 14.5786], [9.8883, 11.1307, 14.7021], [6.9657, 9.8995, 14.7028], [3.0168, 3.0, 11.3446], [-0.0073, 0.0181, 11.3078], [-0.0102, -0.0596, 13.76], [3.0781, 3.0452, 13.7937], [3.0171, 9.0127, 11.2736], [0.0066, 6.0009, 11.3032], [0.0339, 6.0306, 13.7524], [2.9643, 9.1228, 13.7287], [9.0272, 3.0042, 11.267], [5.9871, 0.0174, 11.3185], [6.0197, 0.0279, 13.7719], [9.0629, 2.9957, 13.6785], [9.0021, 9.0003, 11.3431], [6.0174, 6.0146, 11.302], [6.0122, 6.0367, 13.761], [9.058, 8.9791, 13.8343]]}}}}, "for reference, copper's vacancy on (111), calculated alike": {"migration barrier, eV": {"r²SCAN": 0.74, "PBEsol": 0.75, "RPBE": 0.63}, "activation energy, with its formation, eV": {"r²SCAN": 1.61, "PBEsol": 1.68, "RPBE": 1.35}}, "run_times": ["r²SCAN relaxation of the crystal, and its stresses in each functional, in the DFT code (6 atoms): 61 s on 16 vCPUs (AMD EPYC).", "r²SCAN relaxation of the clean face in the DFT code (24 atoms): 17 s on 16 vCPUs (AMD EPYC).", "r²SCAN relaxation (96 atoms): 19 s on 16 vCPUs (Intel Xeon 6975P-C).", "r²SCAN single point, with a search for lower electronic states, in the DFT code, 2 runs (95 to 96 atoms): 597 to 941 s each on 16 vCPUs (Intel Xeon, Intel Xeon 6975P-C).", "PBEsol single point, with a search for lower electronic states, in the DFT code (96 atoms): 17 s on one H100.", "RPBE single point, with a search for lower electronic states, in the DFT code, 2 runs (95 to 96 atoms): 15 to 18 s each on one H100.", "r²SCAN vibrations in the DFT code (96 atoms): 31 s on one H100.", "search for forms and paths on a learned potential, 2 runs (95 atoms): 362 to 534 s each on 16 vCPUs (Intel Xeon).", "r²SCAN single points on proposed structures in the DFT code, 6 runs (95 atoms): 7 to 23 s each on one H100.", "r²SCAN relaxation (95 atoms): 16 s on one H100.", "r²SCAN climbing-image elastic band in the DFT code (95 atoms): 25 s on one H100.", "PBEsol single point, with a search for lower electronic states, in the DFT code, 2 runs (95 atoms): 201 to 228 s each on 16 vCPUs (Intel Xeon 6975P-C).", "r²SCAN vibrations, for some of the atoms, in the DFT code, 7 runs (95 atoms): 2,139 to 5,921 s each on 16 vCPUs (AMD EPYC, Intel Xeon).", "r²SCAN single point, with a search for lower electronic states, in the DFT code (95 atoms): 22 s on one H100.", "RPBE single point, with a search for lower electronic states, in the DFT code (95 atoms): 195 s on 16 vCPUs (Intel Xeon 6975P-C)."]}